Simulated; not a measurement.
{"property": "capture of carriers at a defect's level", "host": "monoclinic HfO₂", "formula": "HfO2", "space_group": "P2_1/c", "defect": "Sc on a site of Hf next to a vacancy of O", "symbol": "Sc_Hf–v_O", "level": "(0/-1)", "lies_on": "site 1 of O's 2 kinds (4 Hf at a mean 2.20 Å in the crystal)", "method": "Every value is calculated by DFT, and not measured, in our plane-wave PAW DFT code. Each is under its method's name: the screened hybrid HSE06; DD-r²SCAN, which is r²SCAN with a share of 1/ε∞ = 0.22 of unscreened exact exchange; the middle-range hybrid HISS; or plain r²SCAN, whose gap is too narrow. The cell has 144 sites, on r²SCAN's lattice, with one mean-value k-point and smooth cutoffs centred on 510 eV (HSE06 and HISS) and 540 eV (DD-r²SCAN and r²SCAN). Each charge's start came from a search of many sites, shapes and spins in r²SCAN and HSE06, on an earlier build. HSE06 relaxed those starts. To find two states that a downhill path joins, one charge's structure is then given the other charge and relaxed. Each method relaxed both states at those spins, and followed each along the line through the minima, with closed shells kept unpolarised. Lower electronic states were searched for at both minima's structures, and not at the other points. The points take a looser SCF tolerance than the default, which moved a test's energy by under 0.2 meV. Where the carrier leaves its orbital on the defect, the difference of the two curves is extended as a straight line. Levels have Kumagai and Oba's correction (Phys. Rev. B 89, 195205), and count from that method's own band edges. The ions beyond the cell are added, as a second vibration that a point charge displaces, to the relaxation energies, Huang–Rhys factors, light, barriers and cross-sections. Cross-sections follow Alkauskas, Yan and Van de Walle (Phys. Rev. B 90, 075202), on each method's anharmonic curves. All take HSE06's electron–phonon coupling with the bands within 26 meV of the edge, uncorrected for the cell's charge, and a point charge's Sommerfeld factor at HSE06's harmonic mean mass. That analysis is by our own code. There is no spin–orbit coupling, dispersion term, vibrational entropy or narrowing of the gap by vibrations.", "lab_check": {"result": "This kind missed most of the marks that were set before it was compared with measurements. Only its levels passed. The figures are HSE06's, mostly for Si, Ge and GaN, and no gate oxide or silicon nitride was checked.", "levels": "Passed in HSE06 and DD-r²SCAN, and missed in the other two. 55 of 57 were found, and missed by 0.13 eV on average (10% of the gap), and by up to 0.67. DD-r²SCAN's missed by 0.13, HISS's by 0.18 and r²SCAN's by 0.28. Differences within a host missed by 0.14 eV, which is 90% of their mean size, though those over 0.2 eV had the right sign in 93% of pairs. The only three in oxides (Ga₂O₃ and ZnO) were all about 0.4 eV too shallow (34 to 71% of their depth). HSE06's gaps of GaN and AlN are 8% too narrow, and the other hybrids' 5 to 16% too wide. Oxides' gaps may be further off.", "relaxation_energies": "Missed. 20 were too large by 0.17 eV on average (53% of the measured mean), as an offset and not a factor, and the other hybrids' were larger still. In GaN about 0.07 eV of that comes from how the measured ones are defined. Changes within a host were good to 28%, and those over 0.1 eV had the right sign in 96% of pairs. Ten phonon energies were 37% too low, largely as they leave out the ions beyond the cell.", "light": "Missed. All 16 energies were too low, by 0.45 eV on average (17%; DD-r²SCAN's missed by 12% and HISS's by 11%) and by up to 1.3 in ZnO, though changes over 0.2 eV within a host all had the right sign. Ten widths in GaN were within 11% on average, but their order was unreliable.", "cross_sections": "Missed badly. 30 of 44 got a value. The 16 that release under three times their relaxation energy were off by a median factor of 10, and by up to 10⁵. The other 14 were off by a median factor of about 6,000, and by up to 10¹⁰ or more, nearly all too low, as were all 7 at attractive centres.", "barriers": "Missed. The cross-sections' own had a value for only 11, which missed by 0.02 eV on average, or as much as their size. Of the 16 classical barriers on the curves, 8 were under 0.1 eV, and the rest were 0.12 to 2.3 eV. So a high barrier or a small cross-section here doesn't show that the real capture is slow."}, "known_error": "A random sample, of 69 levels of 25 defects, was repeated in HSE06 in a cell about twice as large, at one k-point. In gaps over 2 eV the levels moved by 0.3% of the gap on average, the relaxation energies by 1.5% of their mean and the barriers by 5% of theirs. In narrower gaps those were 1.3%, 7% and 27%, the last mostly in a few cases. Cross-sections typically moved under twofold, but at worst by over 10⁵ (in Ge). By the later, fuller set of those repeats, about one in nine distances between the minima, and one in seven Huang–Rhys factors, moved by 10% or more. Searching 26 crossings in all coordinates changed their barriers by about 20% of their mean, and lowered 5 by over 0.1 eV. In a small cell, VASP's HSE06 repeated 172 sums of the two relaxation energies to 0.3% of their mean in the wider gaps, and to 0.5% in the narrower. In one more it ended in another electronic state, and was 55% higher. A barrier that rests on an extended curve is rough. Searching 61 defects again, with three times the random moves, found a lower state at 7 of their 183 stable charges (4%).", "definitions": "Q is the mass-weighted distance along the straight line from the higher charge's minimum (x = 0) to the lower's (x = 1). A charge's relaxation energy is its energy at the other's structure above its own minimum. Its phonon energy is from the cell's curvature along Q about that minimum, and its Huang–Rhys factor counts the phonons in its relaxation. A barrier on the curves is the least classical energy at which the two states meet, with the carrier at its band's edge. Tunnelling or a crossing off the line can make a real activation energy far lower, and a repulsive centre's field adds to it. Marcus's is (released − λ)²/4λ, for the mean relaxation energy λ, where the two are within twofold. A capture is inverted if it releases more than the final charge's relaxation energy. Light's energies are vertical ones, between the level and that band's edge. They're given where they lie in the gap and both charges keep the carrier on the defect, and don't show that it glows. A width is at half height, for a Gaussian. It takes one vibration along the line for all those in the cell, and so is narrower than they would give wherever soft and stiff ones both take part. A cross-section is for direct capture by many phonons alone, into one final structure, and is the coefficient over √(3kT/m), with the density-of-states mass. It leaves out capture through excited or hydrogen-like states, other vibrations, Auger capture and light, so a real one can be far larger. The carrier is taken to be in its band, though many oxides trap holes by themselves. A host's atom between the sites, with an empty site beside it, has sometimes just swung aside by about 1 Å, with its bonds whole. A small v is a vacancy.", "notes_with_values_in_HSE06_unless_they_name_another_method": ["In this host HSE06 traps a hole with no defect, about 0.11 eV from its band's edge. So a defect binds one only by as much as its level is deeper than that.", "Some of these results are doubtful; see the notes after them."], "band_gap_eV": {"HSE06": 5.72, "DD-r²SCAN": 6.58, "HISS": 6.58, "r²SCAN": 4.59}, "level_above_valence_band_eV": {"HSE06": 4.0, "DD-r²SCAN": 4.51, "HISS": 4.65, "r²SCAN": 3.25}, "distance_between_the_minima_u½Å": {"HSE06": 2.79, "DD-r²SCAN": 2.79, "HISS": 2.81, "r²SCAN": 2.72}, "longest_move_of_an_atom_Å": {"HSE06": 0.11, "DD-r²SCAN": 0.11, "HISS": 0.11, "r²SCAN": 0.1}, "part_of_each_relaxation_energy_from_ions_beyond_the_cell_eV": 0.28, "states": [{"charge": 0, "net_spin_μB": 1, "structure_in_HSE06": "One Sc lies on a 7-fold site of Hf, with 6 O at 1.99 to 2.27 Å. A 4-fold site of O is empty, 2.34 Å from the Sc.", "relaxation_energy_eV": {"HSE06": 0.99, "DD-r²SCAN": 1.01, "HISS": 1.05, "r²SCAN": 0.93}, "phonon_energy_meV": {"HSE06": 27, "DD-r²SCAN": 28, "HISS": 28, "r²SCAN": 27}, "Huang_Rhys_factor": {"HSE06": 29.0, "DD-r²SCAN": 30.0, "HISS": 31.0, "r²SCAN": 27.0}}, {"charge": -1, "net_spin_μB": 0, "structure_in_HSE06": "One Sc lies on a 7-fold site of Hf, with 6 O at 2.05 to 2.31 Å. A 4-fold site of O is empty, 2.26 Å from the Sc.", "relaxation_energy_eV": {"HSE06": 0.98, "DD-r²SCAN": 1.0, "HISS": 1.04, "r²SCAN": 0.91}, "phonon_energy_meV": {"HSE06": 28, "DD-r²SCAN": 28, "HISS": 29, "r²SCAN": 27}, "Huang_Rhys_factor": {"HSE06": 28.0, "DD-r²SCAN": 29.0, "HISS": 30.0, "r²SCAN": 26.0}}], "electron_capture": {"reaction": "Sc_Hf–v_O(0) + e⁻ → Sc_Hf–v_O(-1)", "centre": "neutral", "energy_released_eV": {"HSE06": 1.72, "DD-r²SCAN": 2.07, "HISS": 1.92, "r²SCAN": 1.33}, "barrier_on_the_curves_eV": {"r²SCAN": 0.05}, "Marcus's_barrier_eV": {"HSE06": 0.14, "DD-r²SCAN": 0.28, "HISS": 0.18, "r²SCAN": 0.05}, "emitted_light_eV": {"HSE06": 0.74, "DD-r²SCAN": 1.07, "HISS": 0.88, "r²SCAN": 0.42}, "its_width_at_0_K_eV": {"HSE06": 0.48, "DD-r²SCAN": 0.49, "HISS": 0.49}, "absorbed_light_that_frees_the_carrier_eV": {"HSE06": 2.71, "DD-r²SCAN": 3.08, "HISS": 2.98, "r²SCAN": 2.26}, "direct_multiphonon_cross_section_at_300_K_cm²": {"HSE06": 1.8e-16, "DD-r²SCAN": 5.2e-18, "HISS": 5.4e-17, "r²SCAN": 1.8e-15}, "its_range_among_the_hybrids_in_decades": 1.5, "in_HSE06": {"coupling_eV_per_u½Å": 0.017, "coupling_taken_at": "Sc_Hf–v_O(-1)", "Sommerfeld_factor_at_300_K": 1.0, "coefficient_at_300_K_cm³_per_s": 1.7e-09, "cross_section_cm²": {"150 K": 1e-16, "450 K": 3.1e-16}, "its_activation_energy_near_300_K_eV": 0.03}}, "hole_capture": {"reaction": "Sc_Hf–v_O(-1) + h⁺ → Sc_Hf–v_O(0)", "centre": "attractive", "energy_released_eV": {"HSE06": 4.0, "DD-r²SCAN": 4.51, "HISS": 4.65, "r²SCAN": 3.25}, "barrier_on_the_curves_eV": {"HSE06": "over 2.5", "DD-r²SCAN": "over 2.5", "HISS": "over 2.5"}, "Marcus's_barrier_eV": {"HSE06": 2.3, "DD-r²SCAN": "over 2.5", "HISS": "over 2.5", "r²SCAN": 1.48}, "emitted_light_eV": {"HSE06": 3.01, "DD-r²SCAN": 3.5, "HISS": 3.6, "r²SCAN": 2.32}, "its_width_at_0_K_eV": {"HSE06": 0.49, "DD-r²SCAN": 0.49, "HISS": 0.5, "r²SCAN": 0.48}, "absorbed_light_that_frees_the_carrier_eV": {"HSE06": 4.98, "DD-r²SCAN": 5.51, "HISS": 5.7, "r²SCAN": 4.17}, "doubts_on_the_cross_section": "In HSE06 the capture releases over three times its relaxation energy, where one vibration gives far too little, and other routes usually take over. An attractive centre often captures much faster through its hydrogen-like states.", "direct_multiphonon_cross_section_at_300_K_cm²": {"HSE06": "under 1e-24", "DD-r²SCAN": "under 1e-24", "HISS": "under 1e-24", "r²SCAN": "under 1e-24"}, "in_HSE06": {"coupling_eV_per_u½Å": 0.0047, "coupling_taken_at": "Sc_Hf–v_O(0)", "Sommerfeld_factor_at_300_K": 15.0}}, "agreement_between_methods": {"the_level_lies": {"in the gap's upper half": "HSE06, DD-r²SCAN, HISS and r²SCAN"}, "the_lower_barrier_on_the_curves_is": {"the electron's": "HSE06, DD-r²SCAN, HISS and r²SCAN"}, "the_electron's_capture_is": {"inverted": "HSE06, DD-r²SCAN, HISS and r²SCAN"}, "the_hole's_capture_is": {"inverted": "HSE06, DD-r²SCAN, HISS and r²SCAN"}, "range_of_λ_among_the_hybrids_as_percent_of_its_mean": 6}, "atoms_in_HSE06": {"orbital_that_takes_the_carrier": "By Löwdin's projections at x = 0.5 and one k-point, which can make like atoms differ, it has 25% on Hf2 (mostly d), 23% on Hf1 (mostly d), 19% on Hf3 (mostly d) and 11% on Sc1 (mostly d), and 3% on the half of the atoms that is furthest from the defect.", "bonds_and_near_distances_that_change_most_Å_from_0_to_-1": ["Hf1–Hf3 3.702 → 3.514", "Hf2–Hf3 3.526 → 3.369", "Hf1–Hf2 3.550 → 3.393", "O12–Hf1 2.072 → 2.157", "Hf5–O7 2.367 → 2.283", "Hf2–O10 2.013 → 2.090", "O8–Hf4 2.110 → 2.052", "O1–Sc1 1.990 → 2.047", "Hf3–O11 2.106 → 2.163"], "shortest_distances_between_a_vacancy's_neighbours_Å": ["Hf–Hf 3.53 → 3.37 (3.41 in the perfect crystal)", "Hf–Hf 3.55 → 3.39 (3.44 in the perfect crystal)", "Hf–Sc 3.58 → 3.44 (3.44 in the perfect crystal)", "Hf–Sc 3.58 → 3.45 (3.46 in the perfect crystal)", "Hf–Hf 3.70 → 3.51 (3.56 in the perfect crystal)", "Hf–Sc 4.17 → 4.02 (4.02 in the perfect crystal)"], "columns": "atom | place at x = 0, in Å from the defect's middle | move to x = 1, in Å | moments at x = 0 and 1, in μB | Bader charges likewise", "nearest_atoms": ["Sc1 | 0.58 0.81 -0.62 | -0.04 -0.06 0.04 | 0.11 0.00 | 2.13 2.10", "O1 | 1.70 2.29 -1.33 | -0.02 -0.01 0.01 | 0.00 0.00 | -1.35 -1.35", "O2 | 2.22 -0.37 -0.28 | 0.02 0.01 -0.01 | 0.01 0.00 | -1.36 -1.36", "O3 | 1.25 1.40 1.32 | 0.01 0.01 0.01 | 0.01 0.00 | -1.36 -1.36", "O4 | -0.19 -0.75 -1.93 | 0.02 0.00 -0.03 | 0.02 0.00 | -1.43 -1.43", "O5 | -1.08 1.81 0.42 | -0.01 0.03 0.00 | 0.02 0.00 | -1.43 -1.43", "Hf1 | 0.09 -2.33 2.09 | -0.05 0.05 -0.08 | 0.22 0.00 | 2.58 2.45", "Hf2 | -2.18 0.36 1.62 | 0.06 -0.06 -0.04 | 0.24 0.00 | 2.42 2.10", "O6 | -0.64 1.82 -2.25 | -0.02 0.00 0.00 | 0.00 0.00 | -1.41 -1.41", "Hf3 | -1.76 -1.87 -1.08 | 0.05 0.04 0.09 | 0.15 0.00 | 2.68 2.53", "O7 | -1.02 -3.18 0.41 | -0.02 -0.10 -0.01 | 0.04 0.00 | -1.45 -1.43", "O8 | -2.82 -0.35 -0.26 | -0.07 0.01 -0.03 | 0.04 0.00 | -1.40 -1.38", "O9 | -1.00 -0.72 3.17 | -0.01 0.00 0.03 | 0.03 0.00 | -1.44 -1.43", "O10 | -3.89 1.39 1.33 | 0.01 0.01 -0.03 | 0.01 0.00 | -1.35 -1.36", "O11 | -2.49 -1.19 -2.94 | 0.00 0.02 0.03 | 0.00 0.00 | -1.36 -1.36", "O12 | 0.82 -2.95 3.93 | -0.02 0.03 0.00 | 0.01 0.00 | -1.35 -1.36", "Hf4 | -4.60 0.73 -0.58 | 0.00 0.01 0.01 | 0.01 0.00 | 2.77 2.76", "Hf5 | -2.17 -4.87 1.60 | 0.01 0.00 -0.01 | 0.00 0.00 | 2.76 2.76"]}, "curves_in_HSE06": {"columns": "x | Q in u½Å | the cell's energy in eV above its own minimum, of Sc_Hf–v_O(0) | of Sc_Hf–v_O(-1). Brackets mark a point that the curve leaves out, as one charge's electrons are changing their state there or before it, and a dash one that wasn't obtained.", "points": ["-1.97 | -5.51 | 2.567 | –", "-1.44 | -4.01 | 1.393 | (3.525)", "-0.93 | -2.61 | 0.596 | 2.436", "-0.45 | -1.25 | 0.138 | 1.423", "0.00 | 0.00 | 0.000 | 0.698", "0.25 | 0.70 | 0.044 | 0.398", "0.50 | 1.40 | 0.176 | 0.179", "0.75 | 2.10 | 0.397 | 0.045", "1.00 | 2.79 | 0.709 | 0.000", "1.44 | 4.02 | 1.480 | 0.145", "1.89 | 5.29 | 2.575 | 0.606", "2.35 | 6.56 | 3.986 | 1.407", "2.82 | 7.88 | 5.774 | 2.607"]}, "host_crystal": {"primitive_cell_Å": ["5.1136 0.0000 -0.0068", "0.0000 5.1816 0.0000", "-0.8647 0.0000 5.2237"], "supercell_matrix": [[-1, 2, -1], [1, 2, 1], [2, -1, -1]], "nearest_image_Å": 12.4, "means_over_directions_in_r²SCAN": {"optical_permittivity": 4.55, "static_permittivity": 17.6, "mean_longitudinal_optical_phonon_meV": 83}, "masses_of_one_band_and_valley_in_HSE06": {"electron": {"density_of_states": 1.6, "harmonic_mean": 1.3}, "hole": {"density_of_states": 3.1, "harmonic_mean": 2.7}}}, "notes_on_the_results": {"notes_with_values_in_HSE06_unless_they_name_another_method": ["This Sc_Hf–v_O(0) lies 0.54 eV above the lowest that was found at that charge, which lies on site 2 of O's 2 kinds (3 Hf at a mean 2.08 Å in the crystal). The level between the two charges' lowest states, which needs a change of site, is at 4.54 eV from the valence band's edge."]}, "run_times": ["HSE06 relaxation and search for lower electronic states in our DFT code, 4 runs (143 atoms): 30 to 40 s each on one H100.", "HSE06 in our DFT code: both charges' relaxations, the points of both curves, and the searches for lower electronic states (143 atoms): 225 s on one H100.", "HSE06 relaxation of the perfect supercell, and band edges in the primitive cell, in our DFT code (144 atoms): 19 s on one H200.", "HSE06 electron–phonon couplings with the band edges in our DFT code (143 atoms): 167 s on one H100.", "DD-r²SCAN in our DFT code: both charges' relaxations, the points of both curves, and the searches for lower electronic states (143 atoms): 272 s on one H100.", "DD-r²SCAN relaxation of the perfect supercell, and band edges in the primitive cell, in our DFT code (144 atoms): 17 s on one H200.", "HISS in our DFT code: both charges' relaxations, the points of both curves, and the searches for lower electronic states (143 atoms): 276 s on one H100.", "HISS relaxation of the perfect supercell, and band edges in the primitive cell, in our DFT code (144 atoms): 49 s on one H200.", "r²SCAN in our DFT code: both charges' relaxations, the points of both curves, and the searches for lower electronic states (143 atoms): 1,679 s on 32 vCPUs (AMD EPYC 9755).", "r²SCAN relaxation of the perfect supercell, and band edges in the primitive cell, in our DFT code (144 atoms): 20 s on 32 vCPUs (AMD EPYC)."]}